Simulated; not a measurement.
{"formula": "Mg3Pd12Bi", "space_group": "P4/mmm", "property": "plasma frequency and Fermi velocity", "method": {"name": "r²SCAN", "program": "The DFT code and BoltzTraP2 26.3.1", "known_error": "In our tests on 28 metals, its plasma frequencies missed the measured ones by 13% in the median and were mostly too high, most of all in the magnets Fe and FeSn, at 1.7 and 2.6 times the measured."}, "notes": ["BoltzTraP2 interpolated the bands from 3750 irreducible k-points. The sums over the Fermi surface are at 300 K, without spin–orbit coupling. The plasma frequency is Drude's, unscreened. All electrons are taken to have one mean free path λ, which isn't calculated. Correlations that make electrons heavier are left out."], "structure": {"cell": {"a": 3.998, "c": 15.701}, "sites": [["Mg", "1a", 0, 0, 0], ["Mg", "2g", 0, 0, 0.2431], ["Pd", "1c", 0.5, 0.5, 0], ["Pd", "1d", 0.5, 0.5, 0.5], ["Pd", "2h", 0.5, 0.5, 0.2435], ["Pd", "4i", 0, 0.5, 0.1214], ["Pd", "4i", 0, 0.5, 0.3664], ["Bi", "1b", 0, 0, 0.5]], "relaxed_in": "r²SCAN", "starting_structure": "a calculated one from the Alexandria database"}, "values": {"plasma_frequency_eV": 3.57, "rms_fermi_velocity_1e5_m_per_s": 3.28, "resistivity_times_mean_free_path_1e-16_ohm_m2": 16.3, "lowest_plasma_frequency_eV": 3.28, "highest_plasma_frequency_eV": 3.71, "resistivity_times_mean_free_path_along_best_axis_1e-16_ohm_m2": 14.3, "resistivity_times_mean_free_path_along_worst_axis_1e-16_ohm_m2": 22.8}, "ground_state": {"method": "r²SCAN", "program": "dft", "energy_above_hull_meV_per_atom": 9, "magnetic_order": "none"}, "notes_on_the_results": {"notes": ["The plasma frequency is 3.71 eV in the ab plane and 3.28 along c, with a root mean square of 3.57. On their own k-mesh, these sums have 0.71 states per eV and atom at the Fermi level.", "The resistivity times λ is 14.3 × 10⁻¹⁶ Ω m² in the ab plane and 22.8 along c, with a harmonic mean of 16.3."]}, "run_times": {"this_property": ["r²SCAN single point with band energies, 18 runs (16 atoms, 196 k-points): from 13 s (bands at 44 k-points) to 52 s (bands at 625 k-points) on 16 vCPUs, summing to 11 min.", "BoltzTraP2, band interpolation and Boltzmann transport, 5 runs (16 atoms): from 3 s (13 bands, 44 irreducible k-points) to 17 s (13 bands, 1,356 irreducible k-points) on 4 vCPUs (Intel Xeon), summing to 41 s.", "BoltzTraP2, band interpolation and Boltzmann transport (16 atoms, 13 bands, 3,750 irreducible k-points): 75 s on 32 vCPUs (AMD EPYC).", "Together these used 3.6 vCPU-hours."]}}